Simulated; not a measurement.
{"formula": "Sc2MnNi3", "space_group": "P6_3/mmc", "property": "magnetic ground state among collinear orders", "method": {"name": "r²SCAN", "program": "dft", "known_error": "On metals of V to Ni other than oxides and halides in our tests, it told rightly whether a magnet has a net moment or is an antiferromagnet in 82 of 96, made strong magnets' net moments 14% too large on average, and gave moments to 13 of 22 that have no magnetic order. Its competing phases and elements may have used any of our builds. Put on one zero, their energies agreed within 0.13 meV per atom in nine of ten, but about one magnetic run in fifty ended in another state."}, "notes": ["The moments are spins alone, and a site's is that within a sphere whose radius is about 0.4 of its atom's shortest bond.", "Moments that are too large can reverse the polarisation's sign, as they do in iron.", "In our tests r²SCAN made most magnetic metals' net moments too large, a few by over half. A weak moment can be several times too large, and even a large one may not be real."], "caution": "Some of these results are doubtful; see the notes after them.", "values": {"magnetic_order": "ferromagnetic", "kind_of_order_is_decided_in_this_method": true, "net_moment_μB_per_formula_unit": 3.55, "magnetisation_T": 0.49, "site_moments_μB": {"Sc": -0.25, "Mn": 3.32, "Ni": 0.4}, "spin_polarisation_at_fermi_level_percent": -20, "list_of_orders": [{"order": "parallel spins", "energy_meV_per_magnetic_atom": 0}, {"order": "spins opposed in half of the Mn–Mn pairs at 3.95 Å and none at 4.99 Å", "energy_meV_per_magnetic_atom": 48}, {"order": "spins opposed in none of the Mn–Mn pairs at 3.95 Å and 1/3 at 4.99 Å", "energy_meV_per_magnetic_atom": 52}, {"order": "spins opposed in none of the Mn–Mn pairs at 3.95 Å and 2/3 at 4.99 Å", "energy_meV_per_magnetic_atom": 90}, {"order": "spins opposed in all of the Mn–Mn pairs at 3.95 Å and 2/3 at 4.99 Å", "energy_meV_per_magnetic_atom": 95}]}, "structure": {"cell": {"a": 4.993, "c": 7.89}, "sites": [["Sc", "4f", "1/3", "2/3", 0.0637], ["Mn", "2a", 0, 0, 0], ["Ni", "6h", 0.8287, 0.6574, 0.25]], "relaxed_in": "r²SCAN", "starting_structure": "a calculated one from the Alexandria database"}, "ground_state": {"method": "r²SCAN", "program": "dft", "energy_above_hull_meV_per_atom": 0}, "notes_on_the_results": {"notes": ["By their coarse meshes of k-points, the list's energies can be several meV off.", "The polarisation is averaged over about 0.1 eV, and is negative since it favours the minority spin.", "This is the lowest state found from eight collinear starts. The list's distances and energies, per Mn, are from rougher runs with fewer k-points, on the structure relaxed from parallel spins. With the two compared states relaxed and with the full k-points, the best other state of short period (spins opposed in none of the pairs at 3.95 Å and 2/3 at 4.99 Å) lies 86 meV per Mn higher. An order that turns over less often, as with two layers up and two down, or unevenly, as with one spin in four, lies closer to parallel spins, at +35 meV per Mn with the full k-points, but isn't counted as the best other state. At least one more order whose period is longer than the shortest in its direction lies closer too, and isn't counted either. The list leaves out further states, from +106 up."]}}